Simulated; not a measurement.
{"material": "AlN with La on 16.7% of the cation sites, as a (0001) film at +3% biaxial strain", "wanted": "its permittivity, stiffness and piezoelectric constants", "series": ["AlN with 8 X on cation sites, in a cell of 48 formula units, as a film at +3% strain: the element X changes", "AlN with n La on cation sites, in a cell of 48 formula units, as a film at +3% strain: the number n changes", "AlN with 8 La on cation sites, in a cell of 48 formula units, as a film: the strain changes", "Wurtzites with 8 La on cation sites, in a cell of 48 formula units, as a film at +3% strain: the host changes"], "method": "Plane-wave PAW DFT in our DFT code, at 0 K, in a neutral periodic cell of 48 formula units, Al40La8N48, with a smooth cutoff centred at 570 eV (510 in HSE06). Structures were searched with the learned potential PET-MAD, and relaxed on the forces of r²SCAN+rVV10. The cations are in one fixed quasi-random arrangement. The film is a bulk cell with no surfaces, whose plane is held at this strain from the same composition's stress-free wurtzite phase (positive is tensile). Its height is free. Values in r²SCAN, PBEsol and LDA are each relaxed again in that functional, on its own lattice. Gaps are between the last filled and the first empty level on four k-points that include Γ, after a search for lower electronic states, and HSE06's are on the r²SCAN+rVV10 structures. Optical permittivities and Born charges are by perturbation theory, on k-points that our DFT code refines. The ions' harmonic response, the stiffness and the Berry phases are by finite differences on the k-point (¼, ¼, ¼).", "definitions": "Permittivities are relative and at fixed strain, stiffnesses are at fixed field, and piezoelectric constants are the proper ones. All are those of one domain, with no part from moving walls, hopping defects or a change of phase. Axis 3 is c, from a cation to the anion that it bonds along c, and the tensors are averaged about it. d33f = e33/C33 and e31f = e31 − e33·C13/C33 are a clamped film's, kt² = e33²/(e33² + ε₀·ε33·C33), and the sound speed is the longitudinal one at open circuit. Stiffnesses are the slopes of the stress in the strained state, and C13 is that of σ3. The effective polar frequency is that at which one vibration with all the Born charges' strength would give the ions' part of the permittivity. The shifts are means along axis 3, for a field or a strain along it, and linearity is tested only there. Coordinations are Hoppe's effective ones.", "known_errors": ["Mean errors of r²SCAN+rVV10 against measurements at room temperature, with marks that were set beforehand: undoped wurtzites' stiffness, 5% on 15 values (mark 10%); undoped wurtzites' piezoelectric constants, 17% on 6 values (mark 20%); undoped wurtzites' static permittivity, 8% on 5 values (mark 15%); AlScN's stiffness, 5% on 14 values (mark 10%) and 8% on 6 changes with doping (mark 50%); AlScN's piezoelectric constants e, 10% on 11 values (mark 20%) and 22% on 2 changes with doping (mark 50%); AlScN's piezoelectric constants d, 13% on 7 values (mark 30%); d33 in wurtzite alloys other than AlScN, 57% on 4 values (mark 30%), which misses; their gain in d33, 37% on 6 changes with doping (mark 50%); AlN alloys' coupling, 36% on 7 values (mark 30%) and 65% on 2 changes with doping (mark 50%), which misses; AlN alloys' sound speed, 6% on 5 values (mark 7%) and 20% on 3 changes with doping (mark 50%); AlN alloys' static permittivity, 19% on 8 values (mark 20%); wurtzites' optical permittivity, 12% on 11 values (mark 10%) and 37% on 5 changes with doping (mark 50%), which misses.", "For AlN and its alloys alone, the sizes were off by these amounts: static permittivity −35 to +15% (9 values); constants e −13 to +24% (14 values); constants d −22 to +28% (9 values); coupling −4 to +94% (7 values); stiffness −16 to +14% (19 values); optical permittivity −6 to −3% (3 values).", "Most alloys' measured values are films' or resonators', and laboratories differ by up to about half, so that error may not all be the method's. Strained films, GaN's piezoelectric constants and hosts other than AlN, GaN and ZnO weren't checked against measurements.", "Against denser k-meshes, in three alloys, the semilocal permittivities, stiffnesses and e33 moved by 0.2% at most, and the shears' e by under 2%.", "In 8 polar cells VASP, along our DFT code's patterns of shifts, differed on average by 12.6% in the ions' part of ε33, 1.2% in e33 and 0.3% in C33.", "In 12 nitride alloys, the standard deviation between two or three quasi-random arrangements was 0 to 8% in e33, 1 to 12% in d33f and 0 to 5% in ε33."], "phases": {"wurtzite": {"static_permittivity_33": {"r²SCAN+rVV10": 13.62, "r²SCAN": 13.68, "PBEsol": 14.74, "LDA": 14.38}, "static_permittivity_11": {"r²SCAN+rVV10": 11.97, "r²SCAN": 12.04, "PBEsol": 12.58, "LDA": 12.34}, "optical_permittivity_33": {"r²SCAN+rVV10": 5.23, "r²SCAN": 5.2, "PBEsol": 5.78, "LDA": 5.68}, "optical_permittivity_11": {"r²SCAN+rVV10": 5.18, "r²SCAN": 5.15, "PBEsol": 5.68, "LDA": 5.6}, "e33_C_per_m2": {"r²SCAN+rVV10": 1.69, "r²SCAN": 1.63, "PBEsol": 1.89, "LDA": 1.94}, "e31_C_per_m2": {"r²SCAN+rVV10": -0.43, "r²SCAN": -0.4, "PBEsol": -0.5, "LDA": -0.53}, "e15_C_per_m2": {"r²SCAN+rVV10": -0.37, "r²SCAN": -0.34, "PBEsol": -0.38, "LDA": -0.42}, "d33f_pm_per_V": {"r²SCAN+rVV10": 6.41, "r²SCAN": 6.2, "PBEsol": 7.96, "LDA": 7.78}, "e31f_C_per_m2": {"r²SCAN+rVV10": -1.05, "r²SCAN": -0.99, "PBEsol": -1.28, "LDA": -1.33}, "thickness_coupling_kt2_percent": {"r²SCAN+rVV10": 8.2, "r²SCAN": 7.7, "PBEsol": 10.3, "LDA": 10.6}, "C33_GPa": {"r²SCAN+rVV10": 263, "r²SCAN": 263, "PBEsol": 237, "LDA": 249}, "C11_GPa": {"r²SCAN+rVV10": 250, "r²SCAN": 248, "PBEsol": 236, "LDA": 248}, "C12_GPa": {"r²SCAN+rVV10": 99, "r²SCAN": 95, "PBEsol": 96, "LDA": 103}, "C13_GPa": {"r²SCAN+rVV10": 98, "r²SCAN": 96, "PBEsol": 97, "LDA": 103}, "C44_GPa": {"r²SCAN+rVV10": 88, "r²SCAN": 88, "PBEsol": 82, "LDA": 85}, "sound_speed_along_c_km_per_s": {"r²SCAN+rVV10": 8.44, "r²SCAN": 8.43, "PBEsol": 8.1, "LDA": 8.22}, "gap_eV": {"r²SCAN+rVV10": 2.72, "r²SCAN": 2.75, "PBEsol": 2.19, "LDA": 2.3, "HSE06": 3.51}, "lattice_constants_A": {"r²SCAN+rVV10": [3.343, 5.085], "r²SCAN": [3.348, 5.094], "PBEsol": [3.348, 5.069], "LDA": [3.321, 5.03]}, "what_explains_them_in_r²SCAN+rVV10": {"c_over_a": 1.521, "mean_u": 0.3911, "least_and_most_buckling_of_a_column_A": [0.07, 0.71], "volume_per_cation_site_A3": 24.6, "density_g_per_cm3": 4.026, "by_element": {"Al": {"coordination": 3.9, "bond_A": 1.94, "bader_charge_e": 2.48, "born_charge_11_33_e": [2.61, 2.73], "shift_against_N_pm_per_MV_per_cm": 0.33, "shift_against_N_pm_per_percent_of_strain": 0.98}, "La": {"coordination": 4.2, "bond_A": 2.373, "bader_charge_e": 1.83, "born_charge_11_33_e": [3.75, 4.0], "shift_against_N_pm_per_MV_per_cm": 0.53, "shift_against_N_pm_per_percent_of_strain": 1.74}, "N": {"coordination": 3.5, "bond_A": 1.952, "bader_charge_e": -2.37, "born_charge_11_33_e": [-2.8, -2.95]}}, "mean_stress_in_the_plane_GPa": 9.4, "effective_polar_frequency_11_33_per_cm": [484, 458], "ions'_part_of_the_permittivity_33": {"linear": 8.39, "between fields of ±1 MV/cm": 8.38}, "with_the_ions_clamped": {"e33_C_per_m2": -0.49, "C33_GPa": 366}, "ions'_part_of_e33_C_per_m2": {"linear": 2.18, "between strains of ±0.5%": 2.18}}}}, "changes": {"from": "AlN with La on 16.7% of the cation sites, as a (0001) film at 0% biaxial strain", "the wurtzite phase's static permittivity along c": {"r²SCAN+rVV10": 0.52, "r²SCAN": 0.48, "PBEsol": 0.73, "LDA": 0.69, "methods_agree_on_the_sign": "yes"}, "the wurtzite phase's e33, in C/m²": {"r²SCAN+rVV10": 0.52, "r²SCAN": 0.52, "PBEsol": 0.57, "LDA": 0.56, "methods_agree_on_the_sign": "yes"}, "the wurtzite phase's d33 with its plane clamped, in pm/V": {"r²SCAN+rVV10": 2.63, "r²SCAN": 2.58, "PBEsol": 3.31, "LDA": 3.17, "methods_agree_on_the_sign": "yes"}, "the wurtzite phase's thickness coupling kt², in %": {"r²SCAN+rVV10": 4.5, "r²SCAN": 4.4, "PBEsol": 5.6, "LDA": 5.6, "methods_agree_on_the_sign": "yes"}, "the wurtzite phase's C33, in GPa": {"r²SCAN+rVV10": -47, "r²SCAN": -44, "PBEsol": -47, "LDA": -50, "methods_agree_on_the_sign": "yes"}}, "r²SCAN+rVV10_structure_of_the_wurtzite_phase": {"cell_A": [[10.028, 0.0, 0.0], [0.0, 11.579, 0.0], [0.0, 0.0, 10.169]], "fractional_positions": {"Al": "0.0041 0.9997 0.9987; 0.1587 0.2464 0.9959; 0.9935 0.1582 0.2433; 0.1600 0.4046 0.2404; 0.9897 0.0010 0.5006; 0.1498 0.2529 0.4935; 0.9958 0.1652 0.7478; 0.1581 0.4061 0.7545; 0.0138 0.5069 0.9934; 0.1561 0.7567 0.0065; 0.0073 0.6779 0.2489; 0.1517 0.9258 0.2458; 0.9924 0.4994 0.5114; 0.1467 0.7652 0.5057; 0.9931 0.6712 0.7511; 0.1509 0.9232 0.7583; 0.3257 0.9981 0.0005; 0.4988 0.2520 0.0080; 0.3257 0.1775 0.2409; 0.5086 0.3944 0.2437; 0.5061 0.2423 0.4878; 0.3262 0.1542 0.7552; 0.3289 0.4855 0.0166; 0.4951 0.7560 0.9981; 0.5084 0.9274 0.2578; 0.5155 0.7600 0.5205; 0.4997 0.9196 0.7541; 0.8309 0.2521 0.9859; 0.6730 0.1562 0.2586; 0.6787 0.9957 0.5011; 0.8329 0.2496 0.5111; 0.6659 0.1604 0.7370; 0.8433 0.4219 0.7530; 0.6643 0.4993 0.9984; 0.8526 0.7530 0.9954; 0.8452 0.9195 0.2592; 0.6810 0.5012 0.5188; 0.8356 0.7488 0.5129; 0.6805 0.6753 0.7567; 0.8452 0.9139 0.7454", "La": "0.3297 0.0072 0.4899; 0.5091 0.3920 0.7475; 0.3277 0.6717 0.2442; 0.3270 0.4907 0.4724; 0.3220 0.6752 0.7480; 0.6733 0.0047 0.9940; 0.8499 0.4084 0.2465; 0.6717 0.6760 0.2453", "N": "0.9963 0.0040 0.1877; 0.1504 0.2446 0.1833; 0.9905 0.1635 0.4384; 0.1180 0.4034 0.4249; 0.9970 0.0073 0.6894; 0.1595 0.2428 0.6896; 0.9965 0.1637 0.9361; 0.1652 0.4091 0.9441; 0.0399 0.5247 0.1770; 0.1452 0.7736 0.1878; 0.9955 0.6631 0.4428; 0.1303 0.9136 0.4300; 0.0056 0.5026 0.7011; 0.1254 0.7730 0.6892; 0.0073 0.6666 0.9373; 0.1635 0.9189 0.9485; 0.3287 0.0082 0.2039; 0.5075 0.2322 0.1938; 0.3251 0.2109 0.4232; 0.5401 0.4014 0.4452; 0.3214 0.9915 0.7190; 0.4903 0.1989 0.6674; 0.3311 0.1683 0.9467; 0.4935 0.4157 0.9715; 0.3346 0.4561 0.2055; 0.4979 0.7876 0.1756; 0.3314 0.7099 0.4886; 0.5310 0.9082 0.4435; 0.3093 0.4784 0.6944; 0.5315 0.7656 0.7039; 0.3280 0.6585 0.9894; 0.4724 0.9087 0.9359; 0.6760 0.9966 0.2237; 0.8273 0.2164 0.1721; 0.6754 0.1621 0.4474; 0.8342 0.4154 0.4795; 0.6760 0.9971 0.7024; 0.8323 0.2503 0.6978; 0.6573 0.2027 0.9185; 0.8424 0.4206 0.9506; 0.6486 0.4843 0.1804; 0.8643 0.7685 0.1819; 0.6701 0.6636 0.4771; 0.8363 0.9111 0.4508; 0.6936 0.5154 0.7074; 0.8377 0.7525 0.6987; 0.6718 0.6715 0.9539; 0.8662 0.9052 0.9293"}}, "run_times": ["one phase's search with PET-MAD, and its r²SCAN+rVV10 relaxations in our DFT code (96 atoms): 182 s on 4 vCPUs (AMD EPYC).", "one phase's search with PET-MAD, and its r²SCAN+rVV10 relaxations in our DFT code (96 atoms): 133 s on 8 vCPUs (AMD EPYC).", "one phase's r²SCAN+rVV10 relaxations in our DFT code as a clamped film, with starts and steps from PET-MAD (96 atoms): 218 s on 8 vCPUs (Intel Xeon).", "r²SCAN+rVV10 relaxations and responses to fields and strains, for 1 phase, in our DFT code (96 atoms): 649 s on 16 vCPUs (AMD EPYC).", "the phases relaxed again in r²SCAN, in our DFT code, with steps from PET-MAD (96 atoms): 50 s on 8 vCPUs (AMD EPYC).", "r²SCAN relaxations and responses to fields and strains, for 1 phase, in our DFT code (96 atoms): 495 s on 16 vCPUs (AMD EPYC).", "the phases relaxed again in PBEsol, in our DFT code, with steps from PET-MAD (96 atoms): 55 s on 8 vCPUs (AMD EPYC).", "PBEsol relaxations and responses to fields and strains, for 1 phase, in our DFT code (96 atoms): 1,192 s on 16 vCPUs (Intel Xeon).", "the phases relaxed again in LDA, in our DFT code, with steps from PET-MAD (96 atoms): 52 s on 8 vCPUs (AMD EPYC).", "LDA relaxations and responses to fields and strains, for 1 phase, in our DFT code (96 atoms): 655 s on 16 vCPUs (Intel Xeon).", "HSE06 single points in our DFT code, with a search for lower electronic states (96 atoms): 114 s on 16 vCPUs (AMD EPYC)."]}